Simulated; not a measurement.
{"formula": "RbTe2O6", "space_group": "Fd-3m", "property": "orbital make-up of the electronic states", "method": {"name": "r²SCAN, with Löwdin's projections of the states", "program": "our DFT code", "known_error": "In our tests on 61 crystals, our DFT code and VASP agreed within 0.05 eV on a centre and 1 point on a share nine times in ten, but another choice of orbitals often changes a share by 10 to 60% of itself, and typically moves a centre by 0.1 eV, or by 0.3 for an early metal's d and 0.7 for a metal's p."}, "notes": ["Our DFT code projects the states on free atoms' orbitals, made orthogonal by Löwdin's method, and our own script averages over energy, so counts and shares are approximate.", "A shell's centre is the mean energy of the middle 80% of its filled states, over all its element's atoms, and its marks are the means around their 10% and 90% points. Its count includes its share of the bonds, so a formally empty shell has one too.", "What a shell has below the lowest energy that is counted, as in the 2s bands of N, O and F, is left out, so its count can be short.", "Energies are from the Fermi level, and states are counted down to −12 eV, or −17 for Rb 4p and Te 5s. A shell may have gaps between its marks, so its centre is a mean and needn't be a level. Weight in a distant band can pull a mark far out, and the centre too.", "Densities of states are of both spins, and are converged to about 5%, except beside narrow peaks and in dips. Those at the Fermi level are averaged over about 0.1 eV, so beside a steep edge they take in its tail.", "The empty d shell of Rb isn't projected on, though those of Ca, Sr and Ba are. So the other atoms' figures take in part of that weight, and can read up to about a fifth higher than they would beside one of those three.", "The rest of the states lies in shells that aren't named, such as most elements' outer s, or in no orbital, as between the atoms. Most metals' empty p shells aren't projected on, so their neighbours' counts and shares take in part of that weight.", "These states are calculated without spin–orbit coupling, which would split Rb 4p and Te 5p.", "The remaining notes are on the crystal's structure and ground state.", "A real form can lie above another if it is made at high pressure or temperature. DFT can also misrank two forms, as r²SCAN puts rutile above anatase, and hcp Co above bcc."], "caution": "The crystal's structure or ground state is in some doubt; see the notes after the results.", "structure": {"origin_choice": 2, "cell": {"a": 10.402}, "sites": [["Rb", "8a", 0.125, 0.125, 0.125], ["Te", "16d", 0.5, 0.5, 0.5], ["O", "48f", 0.4317, 0.125, 0.125]], "relaxed_in": "r²SCAN", "starting_structure": "a calculated one from the Materials Project"}, "values": {"filled_shells": {"Rb 4p": {"electrons_per_atom": 6.0, "centre_eV": -11.32, "lower_mark_eV": -11.4, "upper_mark_eV": -11.3}, "Te 5s": {"electrons_per_atom": 0.9, "centre_eV": -10.97, "lower_mark_eV": -14.0, "upper_mark_eV": -0.9}, "Te 5p": {"electrons_per_atom": 1.3, "centre_eV": -8.06, "lower_mark_eV": -9.8, "upper_mark_eV": -5.4}, "O 2p": {"electrons_per_atom": 4.8, "centre_eV": -4.84, "lower_mark_eV": -8.3, "upper_mark_eV": -3.2}}, "states_at_the_fermi_level_per_eV_per_atom": 0.036, "mean_states_per_eV_per_atom_in_ranges_from_the_fermi_level": {"−1.5 to 0 eV": 0.061, "−0.3 to 0 eV": 0.061, "0 to 0.3 eV": 0.028, "0 to 1.5 eV": 0.14}, "shares_at_the_fermi_level_percent": {"O 2p": 48, "Te 5s": 34, "Te 5p": 6, "the rest": 11}, "states_at_the_fermi_level_per_eV_per_atom_of_its_element": {"Te 5s": 0.055, "Te 5p": 0.01, "O 2p": 0.026}}, "ground_state": {"method": "r²SCAN", "program": "our DFT code", "energy_above_hull_meV_per_atom": 13, "magnetic_order": "none"}, "notes_on_the_results": {"notes": ["Within 1.5 eV of the Fermi level the density of states, per eV and atom and averaged over about 0.1 eV, is highest (0.33) at +1.40 eV. Within 1.5 eV of the Fermi level it is lowest (0.023) at +0.10 eV.", "The remaining notes are on the crystal's structure and ground state.", "The crystal lies 13 meV per atom above another structure of this formula, one built by analogy with a form of KTe₂O₆, in space group C2/m.", "The ground state's bands, in r²SCAN, touch or overlap only slightly, and that functional can close a real gap."]}, "run_times": {"this_property": ["Our DFT code, r²SCAN single point with density of states (18 atoms, 5×5×5 k-mesh, 11×11×11 k-mesh for the density of states): 11 s on 16 vCPUs (AMD EPYC)."]}}